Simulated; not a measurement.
{"formula": "Zr3Ni4Bi4", "space_group": "I-42m", "property": "piezoelectric response", "method": {"name": "r²SCAN, from the Berry phases and stresses of strained cells, the Born charges and the vibrations at Γ, at 0 K", "program": "dft", "known_error": "In our tests of r²SCAN on three crystals like wurtzite, d₃₃ was 2 to 20% from the measured one, and a soft crystal's coefficients, or those whose electrons' and atoms' parts largely cancel, can be much further off."}, "notes": ["The coefficients are the independent ones of one domain, in Voigt's notation, with x along a and y in the plane of a and b. e is for a held strain, and d for a free crystal. Both change sign in the inverted crystal.", "The values leave out spin–orbit coupling."], "caution": "The crystal's structure or ground state is in some doubt; see the notes after the results.", "structure": {"cell": {"a": 6.205, "c": 12.228}, "sites": [["Zr", "2a", 0, 0, 0], ["Zr", "4d", 0, 0.5, 0.25], ["Ni", "8i", 0.2345, 0.2345, 0.1301], ["Bi", "4c", 0, 0.5, 0], ["Bi", "4e", 0, 0, 0.2682]], "relaxed_in": "r²SCAN", "starting_structure": "a calculated one from the Open Quantum Materials Database"}, "values": {"largest_longitudinal_e_C_per_m2": 0.18, "largest_longitudinal_d_pC_per_N": 1.6, "largest_shear_d_pC_per_N": 3.0, "size_of_hydrostatic_d_pC_per_N": 0.0, "largest_longitudinal_g_mV_m_per_N": 7.5, "largest_thickness_coupling_k2_percent": 0.1, "largest_shear_thickness_coupling_k2_percent": 0.2, "largest_clamped_film_e31f_C_per_m2": 0.18, "largest_harvesting_figure_GPa": 0.15, "e_C_per_m2": {"e14": -0.16, "e36": -0.14}, "d_pC_per_N": {"d14": -3.0, "d36": -2.5}, "elastic_constants_GPa": {"C11": 194, "C12": 62.2, "C13": 60.7, "C33": 187, "C44": 52.6, "C66": 57.3}}, "ground_state": {"method": "r²SCAN", "program": "dft", "energy_above_hull_meV_per_atom": 0, "magnetic_order": "none"}, "notes_on_the_results": {"notes": ["The longitudinal e is largest in size along (x, y, z) = (0.58, 0.58, 0.58), at −0.18 C/m². Of that, −0.04 comes from the electrons with the atoms held, and −0.14 from the atoms' shifts.", "A plate's most nearly longitudinal thickness vibration has a coupling k² of up to 0.1%, with the plate's normal along (x, y, z) = (0.57, 0.57, 0.59). Along it, the static permittivity with the cell held is 24.5, and the stiffness against stretching is 177 GPa. A shear thickness vibration's k² is up to 0.2%, with the normal along the lattice's [110]. Its motion is along (x, y, z) = (0.00, 0.00, 1.00), with an e of 0.16 C/m² in size and a stiffness at zero field of 52.6 GPa. The static permittivity along that normal is 24.8.", "In a film that its substrate holds in the plane, the transverse coefficient e₃₁,f, which is the charge on its faces for a stretch in the plane, is up to 0.18 C/m² in size, with the film's normal along (x, y, z) = (0.41, 0.81, 0.42). With that normal, e₃₁,f is +0.18 C/m² for a stretch along (x, y, z) = (−0.70, −0.02, 0.72), against +0.05 for one across that. Of the +0.18, +0.05 comes from the electrons with the atoms held, and +0.13 from the atoms' shifts, to which the vibration at 185 cm⁻¹ (40% Ni, 31% Zr and 29% Bi, by kinetic energy) gives +0.09. The harvesting figure e₃₁,f²/ε is up to 0.15 GPa, with the normal along (x, y, z) = (0.41, 0.81, 0.42), where the film's relative permittivity is 24.7.", "In size, the largest longitudinal d is 1.6 pC/N, along (x, y, z) = (0.58, 0.58, 0.58). The largest voltage coefficient g of a plate with electrodes on its faces, which is d over the free crystal's permittivity, both along its normal, is 7.5 mV m/N, along (x, y, z) = (0.58, 0.58, 0.58). The largest shear coefficient of any cut is 3.0 pC/N in size, with the field along a, and the shear in the plane normal to the field. The crystal isn't polar, so an equal pressure on all sides gives no polarisation.", "The remaining notes are on the crystal's structure and ground state.", "Spin–orbit coupling narrows the gap in r²SCAN little, if at all. In our tests on such compounds of Pb, Bi or Po, that gap was typically 20 to 30% narrower than HSE06's, which may itself be too wide."]}, "run_times": {"this_property": ["r²SCAN DFPT Γ-point phonons, permittivity and Born charges with their ground state (11 atoms, 5×5×5 k-mesh, further k-points of its own for the field's response): 2.0 min on 16 vCPUs (Intel Xeon).", "r²SCAN single point with Berry-phase polarisation, 5 runs (11 atoms, 6×6×6 k-mesh): 53 to 90 s each on 4 vCPUs (Intel Xeon), summing to 6.1 min.", "Together these used 57 vCPU-minutes."]}}